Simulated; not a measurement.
{"formula": "ScInS3", "space_group": "P2_1/m", "property": "spin–orbit splittings at the band edges", "method": {"name": "r²SCAN with spin–orbit coupling", "program": "dft", "known_error": "In our tests on 11 semiconductors with no atom heavier than tellurium, r²SCAN's split-off energies were typically 5% under the measured ones (in Carrier and Wei, arXiv:cond-mat/0403409), while its gaps are usually too narrow, and its spin splittings have had only one test against measurement (Sakano et al., arXiv:1205.3005)."}, "notes": ["The bands, and so the gap, were made self-consistent with spin–orbit coupling, with no atom moved.", "The crystal has an inversion, which with time reversal keeps every level twofold, so no band's spins are split.", "Coordinates of k are in the reciprocal axes of the conventional cell.", "The remaining notes are on the crystal's structure and ground state.", "The gap in r²SCAN+rVV10 is typically 20 to 30% too narrow, by our tests."], "caution": "The crystal's structure or ground state is in some doubt; see the notes after the results.", "values": {"r²SCAN_gap_without_the_coupling_eV": 2.05, "r²SCAN_gap_with_the_coupling_eV": 2.05, "valence_top_at": "Γ", "conduction_bottom_at": "near k = (0.5, 0.44, 0)", "valence_spin_splitting_meV": 0, "valence_spin_splitting_coefficient_α_eV_Å": 0, "conduction_spin_splitting_meV": 0, "conduction_spin_splitting_coefficient_α_eV_Å": 0}, "structure": {"cell": {"a": 6.499, "b": 3.853, "c": 9.941, "beta": 99.94}, "sites": [["Sc", "2e", 0.0118, 0.25, 0.1623], ["In", "2e", 0.5109, 0.25, 0.702], ["S", "2e", 0.1509, 0.25, 0.7251], ["S", "2e", 0.3126, 0.25, 0.3809], ["S", "2e", 0.7738, 0.25, 0.9316]], "relaxed_in": "r²SCAN+rVV10", "starting_structure": "a calculated one from the Alexandria database"}, "ground_state": {"method": "r²SCAN+rVV10", "program": "dft", "energy_above_hull_meV_per_atom": 77, "magnetic_order": "none"}, "notes_on_the_results": {"notes": ["Without the coupling, neither edge is a threefold level that lies clear of the other bands, so no split-off energy is given.", "The remaining notes are on the crystal's structure and ground state.", "Another structure of this formula, one from Alexandria in space group Cmc2_1, lies 24 meV per atom below the crystal."]}, "run_times": {"this_property": ["r²SCAN single point, 2 runs (10 atoms): 7 s (36 k-points) and 16 s (168 k-points) on 4 vCPUs.", "r²SCAN single point with band energies (10 atoms, 36 k-points, bands at 101 k-points): 8 s on 16 vCPUs (AMD EPYC).", "r²SCAN single point with band energies, 2 runs (10 atoms, 36 k-points): 8 s (bands at 28 k-points) and 12 s (bands at 15 k-points) on 4 vCPUs.", "r²SCAN+SOC single point with band energies (10 atoms, 36 k-points, with a search for the band edges over many further k-points): 7 s on 16 vCPUs (AMD EPYC).", "Together these used 6.9 vCPU-minutes."]}}